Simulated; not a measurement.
{"formula": "Nb5B6", "space_group": "Cmmm", "property": "plasma frequency and Fermi velocity", "method": {"name": "r²SCAN", "program": "The DFT code and BoltzTraP2 26.3.1", "known_error": "In our tests on 28 metals, its plasma frequencies missed the measured ones by 13% in the median and were mostly too high, most of all in the magnets Fe and FeSn, at 1.7 and 2.6 times the measured."}, "notes": ["BoltzTraP2 interpolated the bands from 818 irreducible k-points. The sums over the Fermi surface are at 300 K, without spin–orbit coupling. The plasma frequency is Drude's, unscreened. All electrons are taken to have one mean free path λ, which isn't calculated. Correlations that make electrons heavier are left out."], "values": {"plasma_frequency_eV": 4.99, "rms_fermi_velocity_1e5_m_per_s": 6.2, "resistivity_times_mean_free_path_1e-16_ohm_m2": 12.8, "lowest_plasma_frequency_eV": 4.7, "highest_plasma_frequency_eV": 5.23, "resistivity_times_mean_free_path_along_best_axis_1e-16_ohm_m2": 11.6, "resistivity_times_mean_free_path_along_worst_axis_1e-16_ohm_m2": 14.5}, "structure": {"cell": {"a": 3.155, "b": 22.804, "c": 3.304}, "sites": [["Nb", "2a", 0, 0, 0], ["Nb", "4i", 0, 0.3858, 0], ["Nb", "4j", 0, 0.1943, 0.5], ["B", "4i", 0, 0.2726, 0], ["B", "4j", 0, 0.0818, 0.5], ["B", "4j", 0, 0.4604, 0.5]], "relaxed_in": "r²SCAN", "starting_structure": "a calculated one from the Materials Project"}, "ground_state": {"method": "r²SCAN", "program": "dft", "energy_above_hull_meV_per_atom": 0, "magnetic_order": "none"}, "notes_on_the_results": {"notes": ["The plasma frequency is 5.23 eV along a, 5.03 along b and 4.70 along c, with a root mean square of 4.99.", "The resistivity times λ is 11.6 × 10⁻¹⁶ Ω m² along a, 12.7 along b and 14.5 along c, with a harmonic mean of 12.8."]}, "run_times": {"this_property": ["r²SCAN single point with band energies, 5 runs (11 atoms, 560 k-points): from 4 s (bands at 128 k-points) to 18 s (bands at 818 k-points) on 16 vCPUs (AMD EPYC), summing to 48 s.", "BoltzTraP2, band interpolation and Boltzmann transport, 3 runs (11 atoms, 6 bands): from 10 s (128 irreducible k-points) to 12 s (818 irreducible k-points) on 4 vCPUs (AMD EPYC), summing to 33 s.", "Together these used 15 vCPU-minutes."]}}